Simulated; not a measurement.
{"formula": "C23H38N2O", "space_group": "C2", "property": "orbital make-up of the electronic states", "method": {"name": "r²SCAN+rVV10, with Löwdin's projections of the states", "program": "our DFT code", "known_error": "In our tests on 61 crystals, our DFT code and VASP agreed within 0.05 eV on a centre and 1 point on a share nine times in ten, but another choice of orbitals often changes a share by 10 to 60% of itself, and typically moves a centre by 0.1 eV, or by 0.3 for an early metal's d and 0.7 for a metal's p."}, "notes": ["Our DFT code projects the states on free atoms' orbitals, made orthogonal by Löwdin's method, and our own script averages over energy, so counts and shares are approximate.", "A shell's centre is the mean energy of the middle 80% of its filled states, over all its element's atoms, and its marks are the means around their 10% and 90% points. Its count includes its share of the bonds, so a formally empty shell has one too.", "What a shell has below the lowest energy that is counted, as in the 2s bands of N, O and F, is left out, so its count can be short.", "Energies are from the valence-band top, and states are counted down to −12 eV. A shell may have gaps between its marks, so its centre is a mean and needn't be a level. Weight in a distant band can pull a mark far out, and the centre too.", "The shares of the highest filled and the lowest empty state are means over any states that are degenerate with them. Those within 0.3 eV can differ, since a flatter band nearby can outweigh that state.", "The remaining notes are on the crystal's structure and ground state.", "In a crystal of molecules, the gap in r²SCAN+rVV10 was typically 35 to 45% narrower than by G₀W₀ in our tests."], "caution": "Some of these results are doubtful; see the notes after them.", "structure": {"cell": {"a": 13.383, "b": 6.297, "c": 13.755, "beta": 120.89}, "sites": [["C", "2a", 0, 0, 0], ["C", "4c", 0.0035, 0.3492, 0.9462], ["C", "4c", 0.0159, 0.0343, 0.1841], ["C", "4c", 0.0352, 0.9815, 0.6793], ["C", "4c", 0.0514, 0.3398, 0.7404], ["C", "4c", 0.0551, 0.3136, 0.3812], ["C", "4c", 0.077, 0.1109, 0.789], ["C", "4c", 0.0875, 0.0792, 0.3842], ["C", "4c", 0.133, 0.0376, 0.302], ["C", "4c", 0.1896, 0.8186, 0.3236], ["C", "4c", 0.1998, 0.069, 0.8851], ["C", "4c", 0.2208, 0.2009, 0.3095], ["H", "4c", 0.0043, 0.8675, 0.8408], ["H", "4c", 0.0376, 0.8102, 0.6935], ["H", "4c", 0.0299, 0.342, 0.4441], ["H", "4c", 0.0348, 0.4514, 0.791], ["H", "4c", 0.0609, 0.456, 0.1172], ["H", "4c", 0.0852, 0.0166, 0.6385], ["H", "4c", 0.0896, 0.4009, 0.9649], ["H", "4c", 0.1265, 0.422, 0.401], ["H", "4c", 0.127, 0.3995, 0.7384], ["H", "4c", 0.1343, 0.6978, 0.3292], ["H", "4c", 0.1466, 0.0183, 0.4695], ["H", "4c", 0.1873, 0.3628, 0.2921], ["H", "4c", 0.2024, 0.7747, 0.2539], ["H", "4c", 0.2129, 0.8982, 0.9014], ["H", "4c", 0.2168, 0.1451, 0.9636], ["H", "4c", 0.201, 0.6988, 0.6059], ["H", "4c", 0.2473, 0.1631, 0.2484], ["H", "4c", 0.2654, 0.127, 0.8669], ["H", "4c", 0.2741, 0.8156, 0.4022], ["O", "2a", 0, 0.8048, 0], ["N", "4c", 0.0178, 0.1274, 0.0889]], "relaxed_in": "r²SCAN+rVV10", "starting_structure": "a measured one from the Crystallography Open Database"}, "values": {"filled_shells": {"C 2p": {"electrons_per_atom": 2.9, "centre_eV": -4.84, "lower_mark_eV": -8.5, "upper_mark_eV": -2.4}, "H 1s": {"electrons_per_atom": 0.7, "centre_eV": -5.17, "lower_mark_eV": -9.5, "upper_mark_eV": -2.6}, "O 2p": {"electrons_per_atom": 4.7, "centre_eV": -2.96, "lower_mark_eV": -6.4, "upper_mark_eV": -0.9}, "N 2p": {"electrons_per_atom": 3.4, "centre_eV": -4.73, "lower_mark_eV": -9.9, "upper_mark_eV": 0.0}}, "shares_within_0.3_eV_of_the_valence_band_top_percent": {"N 2p": 61, "C 2p": 22, "H 1s": 14, "the rest": 3}, "shares_within_0.3_eV_of_the_conduction_band_bottom_percent": {"H 1s": 42, "C 2p": 12, "the rest": 46}, "shares_of_the_highest_filled_state_percent": {"N 2p": 60, "C 2p": 23, "H 1s": 14, "the rest": 3}, "shares_of_the_lowest_empty_state_percent": {"H 1s": 43, "C 2p": 12, "the rest": 45}}, "ground_state": {"method": "r²SCAN+rVV10", "program": "our DFT code", "energy_above_hull_meV_per_atom": 92, "magnetic_order": "none"}, "notes_on_the_results": {"notes": ["The rest of the states lies in shells that aren't named, such as most elements' outer s, or in no orbital, as between the atoms. At the conduction-band bottom it is so large that the named shells are a poor description.", "The remaining notes are on the crystal's structure and ground state.", "Its volume ends 5% smaller than in the measured structure from which it began. The calculation leaves out thermal and zero-point expansion."]}, "run_times": {"this_property": ["Our DFT code, r²SCAN+rVV10 single point with density of states (64 atoms, 5×5×5 k-mesh, 10×10×10 k-mesh for the density of states): 5.4 min on 16 vCPUs (AMD EPYC)."]}}